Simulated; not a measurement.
{"formula": "Sr3CaFe4O12", "space_group": "Amm2", "property": "band gap", "method": {"name": "HSE06, without phonons or spin–orbit coupling", "program": "dft", "known_error": "In our tests HSE06 and r²SCAN disagreed on which magnets are half-metals, as on Co₂MnSi and Co₂FeSi, and we have no test of one spin's gap against measurement."}, "notes": ["HSE06 exaggerates a metal's splitting of the spins, and can make a half-metal of one that really has no such gap, or no moments.", "The calculation keeps the crystal's symmetry, so it could miss a gap that needs orbitals or charges to order, or atoms to pair.", "The remaining notes are on the crystal's structure and ground state.", "r²SCAN+U can choose the wrong magnetic order, or give one to a crystal that really has none."], "caution": "The crystal's structure or ground state is in some doubt; see the notes after the results.", "structure": {"cell": {"a": 7.655, "b": 7.648, "c": 7.69}, "sites": [["Sr", "2a", 0, 0, 0.0018], ["Sr", "2a", 0, 0, 0.5], ["Sr", "2b", 0.5, 0, 0.5038], ["Ca", "2b", 0.5, 0, 0.0079], ["Fe", "8f", 0.2518, 0.25, 0.7528], ["O", "4c", 0.2315, 0, 0.2484], ["O", "4c", 0.2771, 0, 0.7633], ["O", "4d", 0, 0.2301, 0.7519], ["O", "4e", 0.5, 0.2238, 0.2462], ["O", "8f", 0.2529, 0.2464, 0.5026]], "relaxed_in": "r²SCAN+U (U = 2.5 eV on Fe)", "starting_structure": "a calculated one from the Alexandria database"}, "values": {"band_gap_eV": 0.0, "gap_of_one_spin_eV": 1.97, "sizes_of_the_largest_moments_within_atomic_spheres_μB": {"Fe": 3.52}}, "ground_state": {"method": "r²SCAN+U", "program": "dft", "energy_above_hull_meV_per_atom": 12, "band_gap_eV": 0.0, "magnetic_order": "ferromagnetic"}, "notes_on_the_results": {"notes": ["It is a half-metal in HSE06: the minority spin has a gap of 1.97 eV, with the Fermi level about 0.9 eV above the gap's lower edge.", "In r²SCAN+U it is a half-metal too.", "The remaining notes are on the crystal's structure and ground state.", "The crystal comes out as a metal with its U, which suits insulators: a U favours moments, and an order of charges or orbitals that would open a gap can be missed."]}, "run_times": {"this_property": ["HSE06 single point with band energies, 2 runs (20 atoms, 64 k-points, bands at 7 k-points, spin-polarised): 98 s to 1.7 min each on 16 vCPUs (AMD EPYC).", "PBEsol+U single point, 6 runs (20 atoms, 16 k-points, spin-polarised): 8 to 17 s each on 4 vCPUs (AMD EPYC), summing to 82 s.", "PBEsol+U search for the lowest filling of the orbitals (20 atoms, 16 k-points, spin-polarised, light settings): 1.8 min on 4 vCPUs (AMD EPYC).", "Together these used 66 vCPU-minutes."]}}